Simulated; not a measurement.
{"formula": "TiAl3", "space_group": "I4/mmm", "property": "phonon-limited electrical resistivity", "method": {"name": "Harmonic phonons and their coupling to the electrons by linear response in r²SCAN, without spin–orbit coupling, and then the Boltzmann equation, whose result our own script scales to the converged plasma energy", "program": "dft", "known_error": "In our tests it gave 0.35 to 1.6 times the measured resistivities of 37 compounds, and typically 0.85 times."}, "notes": ["The mesh of phonons stands for a supercell 14 Å wide. The electrons' smearing of 0.4 eV, with which the phonons were calculated, can hide a weak charge-density wave.", "The resistivity that is given without an axis is the inverse of the conductivity's mean over directions, the mean free path is a mean too, and the plasma energy a root mean square.", "In our tests on 20 superconductors, λ in r²SCAN was typically 1.5 times the value inferred from experiment."], "caution": "The crystal's structure or ground state is in some doubt; see the notes after the results.", "values": {"resistivity_300K_microohm_cm": 9.6, "resistivity_by_axis_300K_microohm_cm": {"a": 9.3, "c": 10}, "resistivity_rise_300K_percent_per_K": 0.42, "resistivity_77K_microohm_cm": 0.65, "resistivity_of_8nm_wire_along_best_of_three_axes_300K_microohm_cm": 27, "current_weighted_mean_free_path_300K_nm": 16, "drude_lifetime_300K_fs": 26, "electronic_thermal_conductivity_by_wiedemann_franz_300K_W_per_m_K": 77, "plasma_energy_eV": 4.4, "plasma_energy_by_axis_eV": {"a": 4.5, "c": 4.1}, "root_mean_square_fermi_speed_1e6_m_per_s": 0.54, "states_of_both_spins_at_fermi_level_per_eV_per_atom": 0.39, "electron_phonon_coupling_lambda": 0.17, "transport_electron_phonon_coupling": 0.18, "phonon_energy_below_which_half_of_the_transport_coupling_lies_meV": 32, "phonon_energy_below_which_half_of_the_resistivity_at_77K_lies_meV": 25}, "measured": ["Measured on TiAl3 (I4/mmm): resistivity 20 μΩ cm (film, approximate value)."], "structure": {"cell": {"a": 3.824, "c": 8.562}, "sites": [["Ti", "2a", 0, 0, 0], ["Al", "2b", 0, 0, 0.5], ["Al", "4d", 0, 0.5, 0.25]], "relaxed_in": "r²SCAN", "starting_structure": "a calculated one from the Materials Project"}, "ground_state": {"method": "r²SCAN", "program": "dft", "energy_above_hull_meV_per_atom": 9, "magnetic_order": "none"}, "notes_on_the_results": {"notes": ["In μΩ cm, the resistivity is 1207 times the transport coupling, λ_tr, over the square of the plasma energy in eV, times 0.87 for how fully 300 K excites the phonons, and times 0.98 for the rest: the current favours the states that scatter least, and the bands change within kT of the Fermi level. The rise with temperature and the value at 77 K are by Ziman's formula, which at 77 K lay 10 to 80% above the full Boltzmann equation in our tests.", "The wire is a square one along c, the best of three directions at right angles, whose walls scatter every electron diffusely. Wires in other directions may differ: in our two tests on cubic metals, they gave up to 7% more in NiAl, and about twice as much in ReO₃.", "The mean free path isn't scaled to the converged plasma energy, and its convergence with the mesh for the Fermi surface wasn't checked. With an eighth of the points on the mesh for the Fermi surface, the resistivity comes out 1% higher, and changes by up to 2% along single directions, and the wire's differs by under 1%. The full mesh's density of states is within 3% of the converged one. The phonons' own mesh wasn't refined. The phonons were calculated directly at only some of the wavevectors that would double the primitive cell, so an instability there could be missed. They are only interpolated at q = (0.5, 0, 0.5) in the reciprocal axes of the cell that is given.", "The remaining notes are on the crystal's structure and ground state.", "The crystal lies 9 meV per atom above another structure of this formula, in space group I4/mmm too but with its atoms arranged differently."]}, "run_times": {"this_property": ["r²SCAN single point (4 atoms, 147 k-points): 4 s on 4 vCPUs (AMD EPYC).", "r²SCAN relaxation (4 atoms, 600 k-points, 2 steps): 6 s on 4 vCPUs (AMD EPYC).", "r²SCAN relaxation (4 atoms, 3,456 k-points, 2 steps): 5 s on 16 vCPUs (AMD EPYC).", "r²SCAN DFPT electron–phonon coupling with its ground state, Boltzmann resistivity and Eliashberg equations (4 atoms, 864 k-points, 32-point q-mesh, 16,384-point fine k- and q-mesh): 37 min on 16 vCPUs (AMD EPYC).", "Together these used 9.8 vCPU-hours."]}}